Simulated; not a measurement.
{"subject": "A step of wet etching: the Ti–O bond of Ti(OH)F₂–OTi(OH)₃, attacked in water by H₃PO₄, with 3 further water molecules", "context": "The cluster is a free molecule that stands for one site of TiO₂, with no lattice to hold it. A metal starts with at most four neighbours here, fewer than it has in many solids, and so may react far more easily than its film. Its levels include its uptake of water, which is taken to be fast, so they aren't like for like with a nonmetal's. It can take up only the case's own few waters, which it shares with any second metal, so it may still have too few. The etchant is met in hot phosphoric acid. Clusters and etchants are crossed systematically, so this needn't be a workable etch, and one step's rate isn't a film's etch rate.", "cluster_smiles": "[OH][Ti]([OH])([OH])[O:2][Ti:1]([OH])([F])[F]", "etchant_smiles": "[OH:3]P(O)(O)=O", "numbered_atoms": "1 is the centre, 2 leaves it, and 3 or an atom like it attacks. Protons on N, O, S and halogens are free to move, so the names are of the starting forms.", "total_charge": 0, "method": {"search": "A learned potential (OrbMol-v2), with a correction for the solvent that we fitted to DFT, searched at random for the complexes, intermediates and saddles, with protons passing directly or by way of the other molecules. It kept only paths on which the named etchant breaks the named bond, though a water may bind the centre too, and which leave the cluster's other bonds whole. So an attack by another of the molecules, on another bond or on a capping group may be faster. It also left out structures with a further bridge to a metal, which can be much lower. Most of that search ran on a quicker network that we taught to copy the potential, which then refined the lowest. A second search tried more of the waters on each metal, and other ways of sharing them and their protons, at the minima and saddles of the likelier paths, and a third did so again at those that then seemed to decide the barrier. DFT converged those that seemed clearly lower, and ωB97M-V chose among them. B3LYP-D4 binds each of a metal's ligands about 10 kJ/mol more weakly than ωB97M-V. That, and its liking for H₃O⁺, were then allowed for in choosing those forms, the paths and the side wells. All structures are closed shells, so no path by way of radicals, or of the solid's own electrons and holes, was searched.", "structures_and_vibrations": "B3LYP-D4 in PySCF, in a C-PCM continuum of water with SMD's radii (but at least 2 Å for metals), then converged the lowest candidates, followed each saddle downhill to both its ends by relaxations in short steps, and gave the vibrations, by differences of its forces. Its basis is def2-SVP on H to F, and def2-TZVP on heavier atoms without the main groups' f functions, with diffuse functions on N, chalcogens and halogens. Every structure, vibration and energy here is from DFT or beyond. ", "energies": "Final energies are single points by PySCF, in the def2-TZVPD basis with density fitting, in SMD's continuum of water at 25 °C, with SMD18's radii for Br and I and at least 2 Å for each metal. Elements past Kr have def2's scalar-relativistic core potentials, and there is no other relativity, no spin–orbit coupling and no counterpoise correction. The second continuum is C-PCM, with 1.2 times the van der Waals radii (1.32 Å for H, and at least 2.4 Å for metals) and no surface tensions. The values in a vacuum are on the same structures. There most ions with two or more negative charges don't bind their last electrons, which only the basis holds in. CCSD(T) is a composite estimate of its basis limit in a vacuum, with ωB97M-V's solvation energy added: Hartree–Fock in quadruple zeta, MP2's correlation extrapolated from triple and quadruple zeta (both by PySCF), and Psi4's DLPNO-CCSD(T) less its local MP2 in triple zeta, with its normal cut-offs, but for a tight one on pairs and looser ones on triples. The bases are jun-cc-pV(n+d)Z for H, B to F and Al to Cl, cc-pwCVnZ for the d block, and aug-cc-pwCVnZ less its highest diffuse shell for the heavier p block, with core potentials from Cu on. The d block's outer cores and the heavier p block's d shells are correlated, and other cores are frozen. On 14 small reactions of ours, the local approximation was 0.014 eV (0.6% of their mean size) from canonical CCSD(T) on average, and at most 0.04 eV (3%), and bound every complex a little too weakly.", "charges_and_bond_orders": "Charges, Wiberg's bond orders (both in intrinsic atomic orbitals) and frontier levels are ωB97M-V's in SMD. Atoms are numbered by their lines in that point's own structure, and angles are in degrees.", "free_energies": "A free energy adds to each method's energy the zero-point and thermal terms of a rigid rotor and harmonic oscillator, with Grimme's free-rotor entropy for soft modes, at 1 mol/L. Each state is the lowest arrangement that was found for it, with no symmetry number or entropy of conformers, so values are for one bond. Changes of conformer and of hydrogen bonds, the moves of protons away from an intermediate's centre or within the reactants' and products' complexes, and a metal's uptake of water are all taken to be fast.", "barriers_and_rates": "The barrier is the largest rise in free energy along the path, from the separate reactants, their complex, or any intermediate that is reached before that rise's top. B3LYP-D4, with estimated thermal terms, judges which minima off the path are so reached. But where such a minimum seemed deep enough to raise the barrier, and its way in lay within about 30 kJ/mol of that top, ωB97M-V at 25 °C settles it for all methods. Every method's barrier is along the path that is lowest by ωB97M-V, which needn't be its own lowest. Rates are Eyring's, with no tunnelling or recrossing. The continuum is that of pure water at 25 °C at every temperature, which is a rough stand-in for a hot or concentrated bath, and its own entropy is counted in the energy. Bringing molecules together costs a gas's entropy here, so a barrier from the separate reactants probably grows too fast with temperature, by roughly 15 kJ/mol in 100 K, and these rates give no reliable activation energy."}, "known_errors": "These calculations missed their check against measurements, in every method. On 31 measured rates of molecules in water, ωB97M-V's barriers are 13 kJ/mol (17%) off on average, which is over a hundredfold in rate. It orders 49 of 53 clearly different pairs of molecules' rates rightly, but its differences are about as far off as the measured ones are large. Against 19 etch rates of Si, Ge and their compounds, each taken as one site's barrier, it's 27 kJ/mol (30%) off, and orders only 16 of 21 clear pairs rightly, so it doesn't predict selectivities. Its 22 activation energies are 30 kJ/mol (51%) too low on average. No molecule tested an oxidation, fluoride's attack on Si, or any bond of Si or Ge but Si–O, and nothing tested HfO₂, ZrO₂, a low-k film or any III–V compound but AlN. For metals, ωB97M-V's barriers are 15 kJ/mol (29%) too low on average for eight exchanges on dissolved Al and Ga. Against nine etch rates of metals' oxides they are 44 (54%) too low, and order only 8 of 14 clear pairs rightly. In our own tests, three new searches in place of the one, with an earlier and less thorough way of following them up, moved 102 barriers by 4 kJ/mol (6%) on average, 13 of them by over 10, and by at most 26. Converging and vibrating the structures again in a triple-zeta basis on every atom moved 21 smaller cases' barriers by 1.2 kJ/mol (1.4%) on average, and by at most 4. The forces leave out the grid's response. Adding it, on a finer grid, moved 34 structures' free energies by 0.3 kJ/mol on average (0.4% of a typical barrier), and by at most 3.", "separate_reactants": {"about": "The zero of every level is the cluster alone at 1 mol/L, and the etchant together with its waters at 1 mol/L, each in the continuum. Its metal has taken up no more water there, so the other levels include any that it then binds.", "cluster": {"centre": "Ti6", "centre's_charge": 1.63, "centre's_neighbours": [{"atoms": "Ti6–O5", "group": "O(Ti), which leaves", "length_ang": 1.766, "bond_order": 1.11, "charge": -0.73, "hydrogen_bonds_accepted": 0}, {"atoms": "Ti6–O7", "group": "OH", "length_ang": 1.796, "bond_order": 1.04, "charge": -0.77, "hydrogen_bonds_accepted": 0, "angle_from_the_leaving_atom": 105}, {"atoms": "Ti6–F8", "group": "F", "length_ang": 1.804, "bond_order": 0.77, "charge": -0.52, "hydrogen_bonds_accepted": 0, "angle_from_the_leaving_atom": 111}, {"atoms": "Ti6–F9", "group": "F", "length_ang": 1.804, "bond_order": 0.77, "charge": -0.52, "hydrogen_bonds_accepted": 0, "angle_from_the_leaving_atom": 110}], "highest_filled_eV": -11.644, "lowest_empty_eV": 0.278}, "etchant_with_its_waters": {"molecules": "H₃PO₄ + 3 H₂O", "highest_filled_eV": -11.023, "imaginary_modes_counted_as_real_per_cm": ["14i"]}}, "mechanism": "binding first: the metal takes a new group, beside its waters or in place of one, and the bond breaks afterwards", "lowest_path_found": [{"point": "the reactants' complex", "molecules": "Ti₂H₁₁O₈F₂⁺ + H₂PO₄⁻", "free_energy_at_25_C_kJ_per_mol": {"ωB97M-V": -28.2, "PBE0-D3(BJ)": -17.0, "r²SCAN-D4": -31.0, "LC-ωPBE-D3(BJ)": -22.4, "ωB97M-V in C-PCM": -41.6}, "energy_without_thermal_terms_by_ωB97M-V_kJ_per_mol": -110.0, "centre": "Ti6", "centre's_charge": 1.59, "centre's_neighbours": [{"atoms": "Ti6–O5", "group": "O(Ti), which leaves", "length_ang": 1.809, "bond_order": 0.93, "charge": -0.7, "hydrogen_bonds_accepted": 0}, {"atoms": "Ti6–O7", "group": "OH", "length_ang": 1.788, "bond_order": 1.08, "charge": -0.77, "hydrogen_bonds_accepted": 0, "angle_from_the_leaving_atom": 113}, {"atoms": "Ti6–F8", "group": "F", "length_ang": 1.84, "bond_order": 0.72, "charge": -0.55, "hydrogen_bonds_accepted": 0, "angle_from_the_leaving_atom": 96}, {"atoms": "Ti6–F9", "group": "F", "length_ang": 1.838, "bond_order": 0.71, "charge": -0.55, "hydrogen_bonds_accepted": 0, "angle_from_the_leaving_atom": 128}, {"atoms": "Ti6–O15", "group": "OH₂", "length_ang": 2.177, "bond_order": 0.3, "charge": -0.73, "hydrogen_bonds_accepted": 0, "angle_from_the_leaving_atom": 83}]}, {"point": "saddle 1", "what": "Between the two ends of its descents, Ti6–O10 forms.", "unstable_mode_per_cm": "79i", "that_mode_mostly_changes": ["Ti6–O10"], "free_energy_at_25_C_kJ_per_mol": {"ωB97M-V": -15.3, "PBE0-D3(BJ)": -0.5, "r²SCAN-D4": -20.7, "LC-ωPBE-D3(BJ)": -7.2, "ωB97M-V in C-PCM": -29.1}, "energy_without_thermal_terms_by_ωB97M-V_kJ_per_mol": -102.3, "centre": "Ti6", "centre's_charge": 1.59, "centre's_neighbours": [{"atoms": "Ti6–O5", "group": "O(Ti), which leaves", "length_ang": 1.853, "bond_order": 0.82, "charge": -0.69, "hydrogen_bonds_accepted": 0}, {"atoms": "Ti6–O7", "group": "OH₂", "length_ang": 2.146, "bond_order": 0.34, "charge": -0.72, "hydrogen_bonds_accepted": 0, "angle_from_the_leaving_atom": 83}, {"atoms": "Ti6–F8", "group": "F", "length_ang": 1.869, "bond_order": 0.64, "charge": -0.53, "hydrogen_bonds_accepted": 1, "angle_from_the_leaving_atom": 93}, {"atoms": "Ti6–F9", "group": "F", "length_ang": 1.795, "bond_order": 0.84, "charge": -0.48, "hydrogen_bonds_accepted": 0, "angle_from_the_leaving_atom": 109}, {"atoms": "Ti6–O10", "group": "O(P)", "length_ang": 2.754, "bond_order": 0.1, "charge": -1.02, "hydrogen_bonds_accepted": 1, "angle_from_the_leaving_atom": 76}, {"atoms": "Ti6–O15", "group": "OH", "length_ang": 1.823, "bond_order": 0.99, "charge": -0.77, "hydrogen_bonds_accepted": 0, "angle_from_the_leaving_atom": 141}]}, {"point": "intermediate 1", "what": "an intermediate with the bond whole, and a new group other than water on the metal", "molecules": "Ti₂H₁₃PO₁₂F₂", "free_energy_at_25_C_kJ_per_mol": {"ωB97M-V": -64.2, "PBE0-D3(BJ)": -45.4, "r²SCAN-D4": -64.9, "LC-ωPBE-D3(BJ)": -57.0, "ωB97M-V in C-PCM": -77.8}, "energy_without_thermal_terms_by_ωB97M-V_kJ_per_mol": -148.0, "centre": "Ti6", "centre's_charge": 1.55, "centre's_neighbours": [{"atoms": "Ti6–O5", "group": "O(Ti), which leaves", "length_ang": 1.772, "bond_order": 1.12, "charge": -0.66, "hydrogen_bonds_accepted": 0}, {"atoms": "Ti6–F8", "group": "F", "length_ang": 1.846, "bond_order": 0.7, "charge": -0.55, "hydrogen_bonds_accepted": 0, "angle_from_the_leaving_atom": 100}, {"atoms": "Ti6–F9", "group": "F", "length_ang": 1.825, "bond_order": 0.76, "charge": -0.52, "hydrogen_bonds_accepted": 0, "angle_from_the_leaving_atom": 100}, {"atoms": "Ti6–O14", "group": "O(P)", "length_ang": 1.933, "bond_order": 0.63, "charge": -0.94, "hydrogen_bonds_accepted": 0, "angle_from_the_leaving_atom": 97}, {"atoms": "Ti6–O16", "group": "OH₂", "length_ang": 2.174, "bond_order": 0.3, "charge": -0.73, "hydrogen_bonds_accepted": 0, "angle_from_the_leaving_atom": 91}, {"atoms": "Ti6–O17", "group": "OH₂", "length_ang": 2.244, "bond_order": 0.24, "charge": -0.72, "hydrogen_bonds_accepted": 0, "angle_from_the_leaving_atom": 173}]}, {"point": "saddle 2", "what": "Between the two ends of its descents, Ti6–O10 forms.", "unstable_mode_per_cm": "102i", "that_mode_mostly_changes": ["Ti6–O10"], "free_energy_at_25_C_kJ_per_mol": {"ωB97M-V": -36.3, "PBE0-D3(BJ)": -24.6, "r²SCAN-D4": -41.7, "LC-ωPBE-D3(BJ)": -30.1, "ωB97M-V in C-PCM": -46.0}, "energy_without_thermal_terms_by_ωB97M-V_kJ_per_mol": -120.2, "centre": "Ti6", "centre's_charge": 1.58, "centre's_neighbours": [{"atoms": "Ti6–O5", "group": "O(Ti), which leaves", "length_ang": 1.793, "bond_order": 1.04, "charge": -0.67, "hydrogen_bonds_accepted": 0}, {"atoms": "Ti6–O7", "group": "OH₂", "length_ang": 2.211, "bond_order": 0.27, "charge": -0.73, "hydrogen_bonds_accepted": 0, "angle_from_the_leaving_atom": 175}, {"atoms": "Ti6–F8", "group": "F", "length_ang": 1.818, "bond_order": 0.75, "charge": -0.53, "hydrogen_bonds_accepted": 0, "angle_from_the_leaving_atom": 96}, {"atoms": "Ti6–F9", "group": "F", "length_ang": 1.795, "bond_order": 0.83, "charge": -0.48, "hydrogen_bonds_accepted": 0, "angle_from_the_leaving_atom": 99}, {"atoms": "Ti6–O10", "group": "O(P)", "length_ang": 2.891, "bond_order": 0.07, "charge": -1.06, "hydrogen_bonds_accepted": 1, "angle_from_the_leaving_atom": 84}, {"atoms": "Ti6–O14", "group": "O(P)", "length_ang": 1.885, "bond_order": 0.75, "charge": -0.91, "hydrogen_bonds_accepted": 0, "angle_from_the_leaving_atom": 96}]}, {"point": "intermediate 2", "what": "an intermediate with the bond whole, and a new group other than water on the metal", "molecules": "Ti₂H₁₁PO₁₁F₂ + H₂O", "free_energy_at_25_C_kJ_per_mol": {"ωB97M-V": -59.0, "PBE0-D3(BJ)": -41.8, "r²SCAN-D4": -61.0, "LC-ωPBE-D3(BJ)": -48.9, "ωB97M-V in C-PCM": -63.7}, "energy_without_thermal_terms_by_ωB97M-V_kJ_per_mol": -147.5, "centre": "Ti6", "centre's_charge": 1.55, "centre's_neighbours": [{"atoms": "Ti6–O5", "group": "O(Ti), which leaves", "length_ang": 1.807, "bond_order": 0.99, "charge": -0.65, "hydrogen_bonds_accepted": 0}, {"atoms": "Ti6–F8", "group": "F", "length_ang": 1.82, "bond_order": 0.78, "charge": -0.51, "hydrogen_bonds_accepted": 0, "angle_from_the_leaving_atom": 98}, {"atoms": "Ti6–F9", "group": "F", "length_ang": 1.856, "bond_order": 0.66, "charge": -0.53, "hydrogen_bonds_accepted": 1, "angle_from_the_leaving_atom": 97}, {"atoms": "Ti6–O10", "group": "O(P)", "length_ang": 2.073, "bond_order": 0.44, "charge": -0.98, "hydrogen_bonds_accepted": 1, "angle_from_the_leaving_atom": 95}, {"atoms": "Ti6–O14", "group": "O(P)", "length_ang": 1.984, "bond_order": 0.59, "charge": -0.96, "hydrogen_bonds_accepted": 0, "angle_from_the_leaving_atom": 99}, {"atoms": "Ti6–O17", "group": "OH₂", "length_ang": 2.26, "bond_order": 0.23, "charge": -0.72, "hydrogen_bonds_accepted": 0, "angle_from_the_leaving_atom": 176}]}, {"point": "saddle 3", "what": "Between the two ends of its descents, H22 moves from O15 to O5 and H25 moves from O1 to O15.", "unstable_mode_per_cm": "737i", "that_mode_mostly_changes": ["O5–H22", "O15–H22"], "free_energy_at_25_C_kJ_per_mol": {"ωB97M-V": -8.6, "PBE0-D3(BJ)": 6.1, "r²SCAN-D4": -13.9, "LC-ωPBE-D3(BJ)": -7.2, "ωB97M-V in C-PCM": -4.2}, "energy_without_thermal_terms_by_ωB97M-V_kJ_per_mol": -86.7, "centre": "Ti6", "centre's_charge": 1.56, "centre's_neighbours": [{"atoms": "Ti6–O5", "group": "O(Ti), which leaves", "length_ang": 1.824, "bond_order": 0.95, "charge": -0.75, "hydrogen_bonds_accepted": 1}, {"atoms": "Ti6–O7", "group": "OH₂", "length_ang": 2.267, "bond_order": 0.23, "charge": -0.72, "hydrogen_bonds_accepted": 0, "angle_from_the_leaving_atom": 177}, {"atoms": "Ti6–F8", "group": "F", "length_ang": 1.821, "bond_order": 0.77, "charge": -0.51, "hydrogen_bonds_accepted": 0, "angle_from_the_leaving_atom": 97}, {"atoms": "Ti6–F9", "group": "F", "length_ang": 1.832, "bond_order": 0.73, "charge": -0.53, "hydrogen_bonds_accepted": 0, "angle_from_the_leaving_atom": 97}, {"atoms": "Ti6–O10", "group": "O(P)", "length_ang": 2.008, "bond_order": 0.55, "charge": -0.98, "hydrogen_bonds_accepted": 0, "angle_from_the_leaving_atom": 99}, {"atoms": "Ti6–O14", "group": "O(P)", "length_ang": 2.057, "bond_order": 0.47, "charge": -0.97, "hydrogen_bonds_accepted": 1, "angle_from_the_leaving_atom": 97}], "other_changing_bonds": [{"atoms": "O1–H25", "length_ang": 1.69, "bond_order": 0.12}, {"atoms": "O5–H22", "length_ang": 1.265, "bond_order": 0.35}, {"atoms": "O15–H22", "length_ang": 1.166, "bond_order": 0.46}]}, {"point": "intermediate 3", "what": "an intermediate with the bond whole, and a new group other than water on the metal", "molecules": "Ti₂H₁₁PO₁₁F₂ + H₂O", "free_energy_at_25_C_kJ_per_mol": {"ωB97M-V": -45.0, "PBE0-D3(BJ)": -24.2, "r²SCAN-D4": -36.6, "LC-ωPBE-D3(BJ)": -43.6, "ωB97M-V in C-PCM": -56.7}, "energy_without_thermal_terms_by_ωB97M-V_kJ_per_mol": -128.1, "centre": "Ti6", "centre's_charge": 1.58, "centre's_neighbours": [{"atoms": "Ti6–O5", "group": "OH(Ti), which leaves", "length_ang": 2.064, "bond_order": 0.42, "charge": -0.79, "hydrogen_bonds_accepted": 0}, {"atoms": "Ti6–O7", "group": "OH", "length_ang": 1.868, "bond_order": 0.84, "charge": -0.76, "hydrogen_bonds_accepted": 1, "angle_from_the_leaving_atom": 85}, {"atoms": "Ti6–F8", "group": "F", "length_ang": 1.825, "bond_order": 0.77, "charge": -0.51, "hydrogen_bonds_accepted": 0, "angle_from_the_leaving_atom": 180}, {"atoms": "Ti6–F9", "group": "F", "length_ang": 1.826, "bond_order": 0.75, "charge": -0.52, "hydrogen_bonds_accepted": 0, "angle_from_the_leaving_atom": 86}, {"atoms": "Ti6–O10", "group": "O(P)", "length_ang": 2.081, "bond_order": 0.45, "charge": -1.0, "hydrogen_bonds_accepted": 0, "angle_from_the_leaving_atom": 86}, {"atoms": "Ti6–O14", "group": "O(P)", "length_ang": 2.056, "bond_order": 0.46, "charge": -0.96, "hydrogen_bonds_accepted": 1, "angle_from_the_leaving_atom": 87}]}, {"point": "saddle 4", "what": "Between the two ends of its descents, Ti6–O5 breaks.", "unstable_mode_per_cm": "49i", "that_mode_mostly_changes": ["O5–Ti6"], "free_energy_at_25_C_kJ_per_mol": {"ωB97M-V": -9.3, "PBE0-D3(BJ)": 6.7, "r²SCAN-D4": -10.1, "LC-ωPBE-D3(BJ)": -0.9, "ωB97M-V in C-PCM": -14.2}, "energy_without_thermal_terms_by_ωB97M-V_kJ_per_mol": -93.5, "centre": "Ti6", "centre's_charge": 1.58, "centre's_neighbours": [{"atoms": "Ti6–O5", "group": "OH(Ti), which leaves", "length_ang": 3.027, "bond_order": 0.05, "charge": -0.77, "hydrogen_bonds_accepted": 1}, {"atoms": "Ti6–O7", "group": "OH", "length_ang": 1.785, "bond_order": 1.11, "charge": -0.71, "hydrogen_bonds_accepted": 0, "angle_from_the_leaving_atom": 178}, {"atoms": "Ti6–F8", "group": "F", "length_ang": 1.811, "bond_order": 0.77, "charge": -0.51, "hydrogen_bonds_accepted": 0, "angle_from_the_leaving_atom": 75}, {"atoms": "Ti6–F9", "group": "F", "length_ang": 1.843, "bond_order": 0.69, "charge": -0.51, "hydrogen_bonds_accepted": 1, "angle_from_the_leaving_atom": 81}, {"atoms": "Ti6–O10", "group": "O(P)", "length_ang": 2.036, "bond_order": 0.49, "charge": -0.96, "hydrogen_bonds_accepted": 1, "angle_from_the_leaving_atom": 71}, {"atoms": "Ti6–O14", "group": "O(P)", "length_ang": 1.968, "bond_order": 0.62, "charge": -0.95, "hydrogen_bonds_accepted": 0, "angle_from_the_leaving_atom": 77}], "other_imaginary_modes_counted_as_real_per_cm": ["29i"]}, {"point": "the products' complex", "molecules": "TiH₇PO₇F₂ + TiH₄O₄ + H₂O", "free_energy_at_25_C_kJ_per_mol": {"ωB97M-V": -28.0, "PBE0-D3(BJ)": -23.5, "r²SCAN-D4": -33.1, "LC-ωPBE-D3(BJ)": -25.5, "ωB97M-V in C-PCM": -39.5}, "energy_without_thermal_terms_by_ωB97M-V_kJ_per_mol": -100.3, "centre": "Ti6", "centre's_charge": 1.59, "centre's_neighbours": [{"atoms": "Ti6–O5", "group": "OH(Ti), which leaves", "length_ang": 4.018, "bond_order": 0, "charge": -0.77, "hydrogen_bonds_accepted": 1}, {"atoms": "Ti6–O7", "group": "OH", "length_ang": 1.836, "bond_order": 0.94, "charge": -0.73, "hydrogen_bonds_accepted": 1}, {"atoms": "Ti6–F8", "group": "F", "length_ang": 1.828, "bond_order": 0.76, "charge": -0.52, "hydrogen_bonds_accepted": 0}, {"atoms": "Ti6–F9", "group": "F", "length_ang": 1.82, "bond_order": 0.77, "charge": -0.51, "hydrogen_bonds_accepted": 0}, {"atoms": "Ti6–O14", "group": "O(P)", "length_ang": 1.905, "bond_order": 0.67, "charge": -0.91, "hydrogen_bonds_accepted": 0}, {"atoms": "Ti6–O15", "group": "OH₂", "length_ang": 2.142, "bond_order": 0.32, "charge": -0.72, "hydrogen_bonds_accepted": 0}, {"atoms": "Ti6–O17", "group": "OH₂", "length_ang": 2.207, "bond_order": 0.28, "charge": -0.73, "hydrogen_bonds_accepted": 0}]}], "rates": [{"celsius": 25, "log10_of_the_rate_per_second_with_1_mol_per_L_of_etchant": {"ωB97M-V": 3.1, "PBE0-D3(BJ)": 3.7, "r²SCAN-D4": 3.2, "LC-ωPBE-D3(BJ)": 3.0, "ωB97M-V in C-PCM": -0.1}}, {"celsius": 80, "log10_of_the_rate_per_second_with_1_mol_per_L_of_etchant": {"ωB97M-V": 4.6, "PBE0-D3(BJ)": 5.0, "r²SCAN-D4": 4.6, "LC-ωPBE-D3(BJ)": 4.5, "ωB97M-V in C-PCM": 1.9}}, {"celsius": 160, "log10_of_the_rate_per_second_with_1_mol_per_L_of_etchant": {"ωB97M-V": 6.1, "PBE0-D3(BJ)": 6.4, "r²SCAN-D4": 6.1, "LC-ωPBE-D3(BJ)": 5.9, "ωB97M-V in C-PCM": 3.9}}], "another_path": {"mechanism": "binding first: the metal takes a new group, beside its waters or in place of one, and the bond breaks afterwards", "points": ["the reactants' complex", "saddle 1", "intermediate 1", {"point": "saddle 5", "what": "Between the two ends of its descents, H22 moves from O15 to O5 and H26 moves from O14 to O15.", "unstable_mode_per_cm": "653i", "that_mode_mostly_changes": ["O5–H22", "O15–H22"], "free_energy_at_25_C_kJ_per_mol": {"ωB97M-V": -19.1, "PBE0-D3(BJ)": -11.1, "r²SCAN-D4": -29.7, "LC-ωPBE-D3(BJ)": -22.1, "ωB97M-V in C-PCM": -22.1}, "energy_without_thermal_terms_by_ωB97M-V_kJ_per_mol": -107.4, "centre": "Ti6", "centre's_charge": 1.58, "centre's_neighbours": [{"atoms": "Ti6–O5", "group": "O(Ti), which leaves", "length_ang": 1.881, "bond_order": 0.8, "charge": -0.79, "hydrogen_bonds_accepted": 1}, {"atoms": "Ti6–O3", "group": "OH₂", "length_ang": 2.232, "bond_order": 0.26, "charge": -0.72, "hydrogen_bonds_accepted": 0, "angle_from_the_leaving_atom": 79}, {"atoms": "Ti6–F8", "group": "F", "length_ang": 1.854, "bond_order": 0.69, "charge": -0.55, "hydrogen_bonds_accepted": 0, "angle_from_the_leaving_atom": 159}, {"atoms": "Ti6–F9", "group": "F", "length_ang": 1.808, "bond_order": 0.81, "charge": -0.49, "hydrogen_bonds_accepted": 0, "angle_from_the_leaving_atom": 99}, {"atoms": "Ti6–O10", "group": "O(P)", "length_ang": 1.874, "bond_order": 0.79, "charge": -0.88, "hydrogen_bonds_accepted": 0, "angle_from_the_leaving_atom": 96}, {"atoms": "Ti6–O17", "group": "OH₂", "length_ang": 2.109, "bond_order": 0.37, "charge": -0.71, "hydrogen_bonds_accepted": 0, "angle_from_the_leaving_atom": 84}], "other_changing_bonds": [{"atoms": "O5–H22", "length_ang": 1.271, "bond_order": 0.35}, {"atoms": "O14–H26", "length_ang": 1.542, "bond_order": 0.18}, {"atoms": "O15–H22", "length_ang": 1.158, "bond_order": 0.47}, {"atoms": "O15–H26", "length_ang": 1.029, "bond_order": 0.65}]}, {"point": "intermediate 4", "what": "an intermediate with the bond whole, and a new group other than water on the metal", "molecules": "Ti₂H₁₁PO₁₁F₂ + H₂O", "free_energy_at_25_C_kJ_per_mol": {"ωB97M-V": -46.8, "PBE0-D3(BJ)": -29.0, "r²SCAN-D4": -42.0, "LC-ωPBE-D3(BJ)": -46.6, "ωB97M-V in C-PCM": -53.9}, "energy_without_thermal_terms_by_ωB97M-V_kJ_per_mol": -144.2, "centre": "Ti6", "centre's_charge": 1.59, "centre's_neighbours": [{"atoms": "Ti6–O5", "group": "OH(Ti), which leaves", "length_ang": 2.04, "bond_order": 0.45, "charge": -0.78, "hydrogen_bonds_accepted": 0}, {"atoms": "Ti6–O7", "group": "OH₂", "length_ang": 2.183, "bond_order": 0.3, "charge": -0.72, "hydrogen_bonds_accepted": 0, "angle_from_the_leaving_atom": 80}, {"atoms": "Ti6–F8", "group": "F", "length_ang": 1.811, "bond_order": 0.8, "charge": -0.49, "hydrogen_bonds_accepted": 0, "angle_from_the_leaving_atom": 96}, {"atoms": "Ti6–F9", "group": "F", "length_ang": 1.82, "bond_order": 0.78, "charge": -0.51, "hydrogen_bonds_accepted": 0, "angle_from_the_leaving_atom": 88}, {"atoms": "Ti6–O10", "group": "O(P)", "length_ang": 1.996, "bond_order": 0.5, "charge": -0.96, "hydrogen_bonds_accepted": 0, "angle_from_the_leaving_atom": 80}, {"atoms": "Ti6–O15", "group": "OH", "length_ang": 1.858, "bond_order": 0.88, "charge": -0.75, "hydrogen_bonds_accepted": 1, "angle_from_the_leaving_atom": 163}]}, {"point": "saddle 6", "what": "Between the two ends of its descents, Ti6–O5 breaks.", "unstable_mode_per_cm": "59i", "that_mode_mostly_changes": ["O5–Ti6"], "free_energy_at_25_C_kJ_per_mol": {"ωB97M-V": -5.0, "PBE0-D3(BJ)": 10.0, "r²SCAN-D4": -10.4, "LC-ωPBE-D3(BJ)": 0.7, "ωB97M-V in C-PCM": -9.8}, "energy_without_thermal_terms_by_ωB97M-V_kJ_per_mol": -97.1, "centre": "Ti6", "centre's_charge": 1.58, "centre's_neighbours": [{"atoms": "Ti6–O5", "group": "OH(Ti), which leaves", "length_ang": 3.077, "bond_order": 0.05, "charge": -0.72, "hydrogen_bonds_accepted": 0}, {"atoms": "Ti6–O7", "group": "OH", "length_ang": 1.776, "bond_order": 1.14, "charge": -0.73, "hydrogen_bonds_accepted": 0, "angle_from_the_leaving_atom": 72}, {"atoms": "Ti6–F8", "group": "F", "length_ang": 1.801, "bond_order": 0.82, "charge": -0.49, "hydrogen_bonds_accepted": 0, "angle_from_the_leaving_atom": 172}, {"atoms": "Ti6–F9", "group": "F", "length_ang": 1.828, "bond_order": 0.75, "charge": -0.53, "hydrogen_bonds_accepted": 0, "angle_from_the_leaving_atom": 77}, {"atoms": "Ti6–O14", "group": "O(P)", "length_ang": 1.89, "bond_order": 0.71, "charge": -0.92, "hydrogen_bonds_accepted": 0, "angle_from_the_leaving_atom": 70}, {"atoms": "Ti6–O16", "group": "OH₂", "length_ang": 2.178, "bond_order": 0.3, "charge": -0.72, "hydrogen_bonds_accepted": 0, "angle_from_the_leaving_atom": 102}]}, "the products' complex"]}, "a_third_path": {"mechanism": "binding first: the metal takes a new group, beside its waters or in place of one, and the bond breaks afterwards", "points": ["the reactants' complex", "saddle 1", "intermediate 1", "saddle 5", "intermediate 4", {"point": "saddle 7", "what": "Between the two ends of its descents, H25 moves from O12 to O5.", "unstable_mode_per_cm": "681i", "that_mode_mostly_changes": ["O12–H25", "O5–H25"], "free_energy_at_25_C_kJ_per_mol": {"ωB97M-V": -3.4, "PBE0-D3(BJ)": 17.7, "r²SCAN-D4": -2.8, "LC-ωPBE-D3(BJ)": -1.3, "ωB97M-V in C-PCM": 2.7}, "energy_without_thermal_terms_by_ωB97M-V_kJ_per_mol": -88.4, "note": "By ωB97M-V, with the thermal terms, it lies under a neighbouring minimum, and so is no barrier from that side.", "centre": "Ti6", "centre's_charge": 1.57, "centre's_neighbours": [{"atoms": "Ti6–O5", "group": "OH₂(Ti), which leaves", "length_ang": 2.3, "bond_order": 0.23, "charge": -0.74, "hydrogen_bonds_accepted": 0}, {"atoms": "Ti6–O7", "group": "OH", "length_ang": 1.79, "bond_order": 1.11, "charge": -0.72, "hydrogen_bonds_accepted": 1, "angle_from_the_leaving_atom": 89}, {"atoms": "Ti6–F8", "group": "F", "length_ang": 1.809, "bond_order": 0.81, "charge": -0.49, "hydrogen_bonds_accepted": 0, "angle_from_the_leaving_atom": 171}, {"atoms": "Ti6–F9", "group": "F", "length_ang": 1.838, "bond_order": 0.71, "charge": -0.54, "hydrogen_bonds_accepted": 0, "angle_from_the_leaving_atom": 82}, {"atoms": "Ti6–O14", "group": "O(P)", "length_ang": 1.929, "bond_order": 0.65, "charge": -0.94, "hydrogen_bonds_accepted": 0, "angle_from_the_leaving_atom": 82}, {"atoms": "Ti6–O16", "group": "OH₂", "length_ang": 2.237, "bond_order": 0.25, "charge": -0.71, "hydrogen_bonds_accepted": 0, "angle_from_the_leaving_atom": 81}], "other_changing_bonds": [{"atoms": "O5–H25", "length_ang": 1.188, "bond_order": 0.43}, {"atoms": "O12–H25", "length_ang": 1.23, "bond_order": 0.39}]}, {"point": "intermediate 5", "what": "an intermediate with the bond whole, and a new group other than water on the metal", "molecules": "Ti₂H₁₃PO₁₂F₂", "free_energy_at_25_C_kJ_per_mol": {"ωB97M-V": 2.5, "PBE0-D3(BJ)": 22.7, "r²SCAN-D4": 5.1, "LC-ωPBE-D3(BJ)": 6.2, "ωB97M-V in C-PCM": 10.2}, "energy_without_thermal_terms_by_ωB97M-V_kJ_per_mol": -94.0, "centre": "Ti6", "centre's_charge": 1.58, "centre's_neighbours": [{"atoms": "Ti6–O5", "group": "OH₂(Ti), which leaves", "length_ang": 2.23, "bond_order": 0.26, "charge": -0.71, "hydrogen_bonds_accepted": 0}, {"atoms": "Ti6–O7", "group": "OH", "length_ang": 1.793, "bond_order": 1.11, "charge": -0.7, "hydrogen_bonds_accepted": 0, "angle_from_the_leaving_atom": 88}, {"atoms": "Ti6–F8", "group": "F", "length_ang": 1.86, "bond_order": 0.64, "charge": -0.53, "hydrogen_bonds_accepted": 1, "angle_from_the_leaving_atom": 79}, {"atoms": "Ti6–F9", "group": "F", "length_ang": 1.805, "bond_order": 0.81, "charge": -0.49, "hydrogen_bonds_accepted": 0, "angle_from_the_leaving_atom": 175}, {"atoms": "Ti6–O14", "group": "O(P)", "length_ang": 1.867, "bond_order": 0.79, "charge": -0.89, "hydrogen_bonds_accepted": 0, "angle_from_the_leaving_atom": 80}, {"atoms": "Ti6–O16", "group": "OH₂", "length_ang": 2.551, "bond_order": 0.13, "charge": -0.71, "hydrogen_bonds_accepted": 1, "angle_from_the_leaving_atom": 95}]}, {"point": "saddle 8", "what": "Between the two ends of its descents, Ti6–O5 breaks.", "unstable_mode_per_cm": "38i", "that_mode_mostly_changes": ["O5–Ti6"], "free_energy_at_25_C_kJ_per_mol": {"ωB97M-V": 2.1, "PBE0-D3(BJ)": 17.9, "r²SCAN-D4": -2.6, "LC-ωPBE-D3(BJ)": 8.4, "ωB97M-V in C-PCM": 0.8}, "energy_without_thermal_terms_by_ωB97M-V_kJ_per_mol": -90.6, "note": "By ωB97M-V, with the thermal terms, it lies under a neighbouring minimum, and so is no barrier from that side.", "centre": "Ti6", "centre's_charge": 1.58, "centre's_neighbours": [{"atoms": "Ti6–O5", "group": "OH₂(Ti), which leaves", "length_ang": 2.843, "bond_order": 0.07, "charge": -0.71, "hydrogen_bonds_accepted": 0}, {"atoms": "Ti6–O7", "group": "OH", "length_ang": 1.776, "bond_order": 1.14, "charge": -0.73, "hydrogen_bonds_accepted": 0, "angle_from_the_leaving_atom": 73}, {"atoms": "Ti6–F8", "group": "F", "length_ang": 1.8, "bond_order": 0.82, "charge": -0.49, "hydrogen_bonds_accepted": 0, "angle_from_the_leaving_atom": 174}, {"atoms": "Ti6–F9", "group": "F", "length_ang": 1.824, "bond_order": 0.76, "charge": -0.52, "hydrogen_bonds_accepted": 0, "angle_from_the_leaving_atom": 80}, {"atoms": "Ti6–O14", "group": "O(P)", "length_ang": 1.895, "bond_order": 0.7, "charge": -0.92, "hydrogen_bonds_accepted": 0, "angle_from_the_leaving_atom": 72}, {"atoms": "Ti6–O16", "group": "OH₂", "length_ang": 2.227, "bond_order": 0.27, "charge": -0.72, "hydrogen_bonds_accepted": 0, "angle_from_the_leaving_atom": 100}]}, "the products' complex"]}, "ways_into_side_wells": [{"from": "intermediate 3", "to": "intermediate 4", "point": "saddle 9", "what": "Between the two ends of its descents, Ti6–O10 breaks.", "unstable_mode_per_cm": "78i", "that_mode_mostly_changes": ["Ti6–O10"], "free_energy_at_25_C_kJ_per_mol": {"ωB97M-V": -20.4, "PBE0-D3(BJ)": 0.2, "r²SCAN-D4": -12.3, "LC-ωPBE-D3(BJ)": -18.3, "ωB97M-V in C-PCM": -25.7}, "energy_without_thermal_terms_by_ωB97M-V_kJ_per_mol": -107.4, "centre": "Ti6", "centre's_charge": 1.57, "centre's_neighbours": [{"atoms": "Ti6–O5", "group": "OH(Ti), which leaves", "length_ang": 1.942, "bond_order": 0.64, "charge": -0.84, "hydrogen_bonds_accepted": 0}, {"atoms": "Ti6–O7", "group": "OH", "length_ang": 1.795, "bond_order": 1.09, "charge": -0.73, "hydrogen_bonds_accepted": 0, "angle_from_the_leaving_atom": 100}, {"atoms": "Ti6–F8", "group": "F", "length_ang": 1.846, "bond_order": 0.71, "charge": -0.55, "hydrogen_bonds_accepted": 0, "angle_from_the_leaving_atom": 159}, {"atoms": "Ti6–F9", "group": "F", "length_ang": 1.889, "bond_order": 0.59, "charge": -0.55, "hydrogen_bonds_accepted": 1, "angle_from_the_leaving_atom": 84}, {"atoms": "Ti6–O10", "group": "O(P)", "length_ang": 2.809, "bond_order": 0.08, "charge": -1.04, "hydrogen_bonds_accepted": 1, "angle_from_the_leaving_atom": 80}, {"atoms": "Ti6–O14", "group": "O(P)", "length_ang": 1.942, "bond_order": 0.64, "charge": -0.94, "hydrogen_bonds_accepted": 0, "angle_from_the_leaving_atom": 87}]}], "net_reaction": {"about": "That bond's reaction with the neutral reagent, between separate molecules in the continuum with no explicit water, each at 1 mol/L but for water, which is pure. Against eight measured equilibria, ωB97M-V's net reactions are 28 kJ/mol (109%) too favourable for the four in which HF replaces a borate's OH, and 6 (47%) off on average for the rest.", "smiles": "O=P(O)(O)O + [OH][Ti]([OH])([OH])[O][Ti]([OH])([F])[F] >> O=P(O)(O)[O][Ti]([OH])([F])[F] + [OH][Ti]([OH])([OH])[OH]", "free_energy_at_25_C_kJ_per_mol": {"ωB97M-V": 12.4, "PBE0-D3(BJ)": 12.8, "r²SCAN-D4": 14.8, "LC-ωPBE-D3(BJ)": 9.7, "CCSD(T)": 19.9, "ωB97M-V in C-PCM": 18.7}, "energy_without_thermal_terms_by_ωB97M-V_kJ_per_mol": 26.4}, "other_saddles_or_held_points": {"about": "These are the structures' own B3LYP-D4 energies, with no thermal terms, above the reactants' complex. None is on the paths above.", "list": [{"between": ["intermediate 1", "an intermediate with the bond whole, and a new group other than water on the metal"], "is_a_saddle": true, "energy_kJ_per_mol": 6.8, "changing_bonds_ang": ["O–H 1.17", "O–H 1.24"]}, {"between": ["the reactants' complex", "an intermediate with the bond whole, and a new group other than water on the metal"], "is_a_saddle": true, "energy_kJ_per_mol": 17.5, "changing_bonds_ang": ["Ti–O 3.16"]}]}, "starts_in_the_search": 10415, "series": ["M(OH)F₂–OM(OH)₃, in which what changes is the element M", "Ti(OH)F₂–OTi(OH)₃ with each etchant"], "structures_ang": {"the separate cluster": ["O -1.329 0.663 -0.876", "Ti 0.437 0.256 -1.045", "O 1.435 1.741 -1.261", "O 0.717 -0.913 -2.389", "O 0.864 -0.545 0.577", "Ti 0.050 -0.851 2.113", "O -1.628 -0.264 1.860", "F 0.044 -2.614 2.494", "F 0.844 0.078 3.441", "H -2.013 0.454 -1.534", "H 1.149 2.666 -1.187", "H 1.280 -0.780 -3.170", "H -1.849 0.110 0.977"], "the reactants' complex": ["O 0.079 -1.327 -1.277", "Ti 0.083 0.705 -1.933", "O -1.558 -0.196 -3.139", "O -1.606 0.776 -0.572", "O 1.235 1.144 -0.615", "Ti 2.513 0.970 0.654", "O 2.540 -0.650 1.410", "F 3.925 0.765 -0.508", "F 3.398 2.312 1.546", "O 0.252 -2.035 1.271", "P -0.827 -1.454 2.140", "O -1.187 -0.005 1.929", "O -0.351 -1.683 3.649", "O -2.115 -2.374 1.923", "O 0.925 1.632 1.989", "O 1.209 0.205 -3.303", "O -0.411 2.348 -2.553", "H 0.147 -1.582 -0.311", "H -1.490 -0.057 -4.097", "H -1.461 0.472 0.370", "H 1.725 -1.228 1.388", "H 1.185 1.753 2.916", "H -0.611 -1.886 -1.667", "H -0.895 -1.238 4.321", "H -2.460 0.066 -2.891", "H 0.112 1.053 1.998", "H 1.701 -0.629 -3.242", "H -2.003 1.659 -0.514", "H -1.117 2.512 -3.197", "H -2.936 -2.028 2.314"], "saddle 1": ["O 1.123 0.150 -2.090", "Ti -0.398 -1.109 -1.312", "O 1.007 -2.632 -2.108", "O -1.224 -1.024 -2.944", "O -1.263 0.158 -0.397", "Ti -1.955 0.784 1.204", "O -2.031 -1.301 1.705", "F -1.832 2.572 0.676", "F -3.748 0.764 1.119", "O 0.769 1.084 1.481", "P 1.538 2.223 0.845", "O 2.096 1.970 -0.524", "O 0.629 3.536 0.881", "O 2.787 2.653 1.747", "O -1.491 1.046 2.947", "O 1.069 -1.186 0.255", "O -1.264 -2.560 -0.482", "H 0.881 0.597 -2.916", "H 0.608 -3.461 -2.417", "H -0.902 -1.461 -3.748", "H -1.760 -1.921 0.964", "H -1.565 -1.580 2.508", "H -0.890 -3.453 -0.440", "H -0.331 3.327 0.782", "H 2.565 2.844 2.675", "H -0.530 1.101 3.104", "H 1.993 -1.317 -0.004", "H 1.506 0.858 -1.472", "H 1.583 -2.328 -2.829", "H 1.030 -0.333 0.790"], "intermediate 1": ["O 2.207 -0.179 -1.103", "Ti 0.877 -1.790 -0.582", "O -0.382 -0.672 -1.904", "O -0.247 -3.220 -0.683", "O 0.145 -0.816 0.798", "Ti -0.597 0.239 2.014", "O 1.610 -2.403 -2.573", "F -1.591 -1.008 2.945", "F 0.763 0.327 3.228", "O 1.300 2.246 -0.888", "P -0.092 2.395 -0.337", "O -0.369 3.977 -0.301", "O -1.193 1.703 -1.132", "O -0.187 1.918 1.149", "O 2.270 -2.593 0.257", "O -2.404 0.405 0.817", "O -1.719 1.642 3.357", "H 3.066 -0.188 -0.653", "H -0.699 0.248 -1.647", "H -1.088 -3.245 -1.167", "H 1.677 -3.363 -2.704", "H -2.146 0.876 -0.027", "H 3.096 -2.210 0.588", "H -0.094 -0.628 -2.829", "H 2.472 -2.033 -2.827", "H 1.855 0.769 -1.030", "H -2.795 -0.443 0.555", "H -2.563 1.318 3.711", "H -1.910 2.511 2.968", "H -1.262 4.216 0.000"], "saddle 2": ["O -0.741 -3.773 -1.735", "Ti 0.635 -2.181 -1.070", "O 1.173 -2.043 -2.823", "O -0.559 -2.540 0.700", "O 1.405 -0.691 -0.339", "Ti 1.608 1.021 0.154", "O 1.653 3.156 0.726", "F 1.433 1.709 -1.520", "F 3.338 0.985 0.630", "O -1.273 1.109 -0.069", "P -1.096 0.830 1.414", "O -1.627 -0.480 1.923", "O -1.746 1.982 2.293", "O 0.473 0.939 1.657", "O -1.079 -1.006 -1.533", "O -0.674 4.319 1.542", "O 1.766 -3.485 -0.502", "H -1.081 -3.701 -2.641", "H -0.558 4.991 2.234", "H -0.082 -3.034 1.385", "H 2.076 3.765 0.100", "H -1.512 -3.923 -1.164", "H 0.759 -1.391 -3.411", "H -1.415 2.892 2.053", "H -1.942 -1.445 -1.561", "H -1.192 -0.163 -0.976", "H 0.809 3.592 1.008", "H -0.992 -1.757 1.166", "H 1.599 -4.440 -0.472", "H -1.159 4.765 0.829"], "intermediate 2": ["O 1.354 -0.080 -0.861", "Ti -0.423 -1.312 -1.057", "O -1.013 -0.063 -2.307", "O -1.542 -2.711 -1.320", "O -1.117 -0.539 0.427", "Ti -1.085 0.873 1.553", "O 0.802 -2.127 -2.700", "F -2.533 0.435 2.565", "F 0.354 0.304 2.578", "O 0.237 1.998 0.420", "P -0.882 2.858 -0.267", "O -0.774 4.331 -0.123", "O -0.936 2.495 -1.805", "O -2.102 2.178 0.457", "O 0.830 -2.664 0.058", "O 2.411 -1.095 1.479", "O -0.940 2.564 3.045", "H 1.995 -0.391 -0.185", "H -1.149 -0.298 -3.239", "H -1.441 -3.440 -1.952", "H 1.305 -2.928 -2.477", "H 0.345 -3.353 0.538", "H 1.464 -2.243 0.701", "H -0.975 1.507 -2.014", "H 1.450 -1.504 -3.068", "H 1.046 0.795 -0.502", "H 3.203 -1.295 2.001", "H -1.605 3.264 2.934", "H -0.085 3.023 3.067", "H 1.805 -0.582 2.055"], "saddle 3": ["O 1.535 -2.591 0.505", "Ti 0.189 -1.612 -0.405", "O -0.804 -3.463 -0.898", "O 0.778 -1.292 -1.918", "O 0.577 0.092 0.580", "Ti 0.129 1.860 0.530", "O -0.456 4.049 0.596", "F 1.492 2.456 1.579", "F -1.304 1.771 1.668", "O 1.091 2.381 -1.155", "P -0.110 2.193 -2.143", "O 0.199 0.981 -3.113", "O -0.487 3.371 -2.964", "O -1.162 1.732 -1.066", "O 2.051 -0.770 2.287", "O -1.089 -2.143 1.748", "O -1.793 -0.828 -0.803", "H 2.291 -2.917 -0.008", "H -1.263 -3.905 -0.163", "H 0.440 0.114 -2.662", "H -1.363 4.240 0.307", "H 1.358 -0.227 1.522", "H -2.458 -0.947 -0.106", "H 0.110 4.644 0.076", "H 2.094 -1.643 1.788", "H -1.726 0.153 -0.969", "H -0.494 -2.590 2.370", "H -1.444 -3.426 -1.629", "H 2.940 -0.375 2.257", "H -1.321 -1.310 2.189"], "intermediate 3": ["O 0.345 2.345 0.183", "Ti 0.200 0.488 1.173", "O 1.227 0.654 2.425", "O -1.422 1.229 2.234", "O 1.413 -0.181 -0.259", "Ti 1.485 -0.244 -2.321", "O 0.907 1.531 -2.243", "F 1.544 -0.290 -4.144", "F 3.302 -0.212 -2.139", "O 1.505 -2.314 -2.110", "P -0.027 -2.460 -1.952", "O -0.601 -3.424 -3.085", "O -0.540 -2.994 -0.654", "O -0.432 -0.983 -2.267", "O -0.470 -1.465 1.458", "O -1.365 1.622 4.825", "O -1.720 0.376 -0.386", "H 0.562 2.176 -0.788", "H -0.306 -3.207 -3.987", "H -1.412 1.377 3.229", "H 0.499 1.970 -3.006", "H 2.240 -0.530 0.111", "H -1.940 1.254 -0.730", "H -0.882 2.436 5.043", "H -0.065 -1.971 2.180", "H -0.497 -2.071 0.645", "H -0.871 0.917 5.273", "H -2.337 1.132 1.929", "H -1.354 -0.124 -1.158", "H 1.015 2.962 0.521"], "saddle 4": ["O 1.767 1.765 -1.221", "Ti 1.635 0.006 -0.845", "O 3.368 -0.415 -0.550", "O 1.319 -2.200 -0.937", "O 0.955 0.073 0.905", "Ti -0.821 2.384 1.724", "O -1.920 3.704 2.210", "F 0.684 2.561 2.717", "F -0.144 3.086 0.160", "O -1.884 1.101 0.556", "P -2.172 0.071 1.710", "O -3.575 -0.335 1.933", "O -1.276 -1.214 1.440", "O -1.463 0.898 2.843", "O 1.860 -0.422 -2.988", "O -1.340 -2.523 -1.039", "O -0.432 0.026 -1.455", "H 1.105 2.381 -0.839", "H 3.769 -1.290 -0.418", "H 0.378 -2.508 -0.970", "H -2.472 3.695 3.011", "H 1.592 0.026 1.636", "H -0.996 0.500 -0.788", "H -0.336 -0.914 1.237", "H 1.877 -1.368 -3.211", "H 1.191 -0.023 -3.569", "H -1.922 -3.231 -1.354", "H -1.618 -2.299 -0.128", "H 1.740 -2.684 -0.210", "H -0.867 -0.850 -1.560"], "the products' complex": ["O -4.091 -1.257 0.797", "Ti -2.344 -0.886 0.603", "O -1.979 -0.234 -1.037", "O -1.352 -2.437 0.826", "O -1.801 0.337 1.863", "Ti 1.125 1.890 -0.411", "O -0.528 2.000 -1.201", "F 1.405 3.676 -0.142", "F 2.135 1.775 -1.921", "O 1.184 -2.078 1.292", "P 1.898 -1.259 0.154", "O 1.848 -2.107 -1.167", "O 3.301 -0.958 0.558", "O 1.046 0.011 -0.108", "O 0.287 1.964 1.558", "O -0.352 -1.943 -2.508", "O 3.015 1.719 0.715", "H -4.799 -1.147 0.140", "H -1.489 0.632 -1.142", "H -1.738 -3.262 1.165", "H -1.021 2.826 -1.338", "H 0.204 -2.269 1.131", "H -2.383 0.660 2.571", "H -0.199 -1.515 -3.365", "H 0.013 2.840 1.872", "H -0.490 1.351 1.701", "H -0.964 -1.339 -2.023", "H 3.343 0.780 0.715", "H 0.977 -2.046 -1.701", "H 3.746 2.275 0.403"], "saddle 5": ["O 0.442 -3.265 -0.313", "Ti 0.030 -1.775 -0.863", "O -0.529 0.996 -1.263", "O -1.681 -2.074 -2.146", "O 1.099 -0.499 0.162", "Ti 1.391 1.327 -0.176", "O -1.632 -1.458 0.454", "F 1.407 2.941 -1.088", "F 3.000 1.503 0.629", "O 0.328 1.952 1.235", "P -1.021 1.604 1.970", "O -2.018 1.098 0.949", "O -1.604 3.004 2.481", "O -0.726 0.699 3.139", "O 1.110 -0.986 2.537", "O 0.990 -1.531 -2.505", "O 2.232 0.645 -1.986", "H 1.524 -2.263 -2.848", "H -1.266 1.130 -0.607", "H -1.647 -1.709 -3.045", "H -1.850 -0.503 0.676", "H 1.151 -0.798 1.396", "H -0.717 1.558 -2.031", "H -1.562 -1.926 1.301", "H 2.224 1.276 -2.723", "H 0.363 -0.358 2.864", "H -1.106 3.402 3.215", "H 0.807 -1.898 2.690", "H 1.820 -0.225 -2.318", "H -2.560 -1.869 -1.787"], "intermediate 4": ["O -1.102 0.088 -1.930", "Ti -0.441 -1.550 -1.139", "O 0.991 -2.520 0.130", "O 1.379 -1.171 -2.184", "O -1.579 -1.416 0.478", "Ti -1.456 0.164 1.763", "O -2.494 1.114 0.095", "F -0.537 -0.714 3.053", "F -3.106 -0.284 2.387", "O 0.205 0.452 0.694", "P 1.053 1.652 0.214", "O 0.549 2.007 -1.242", "O 0.681 2.891 1.127", "O 2.527 1.434 0.238", "O -1.376 1.883 2.463", "O -1.106 -2.771 -1.996", "O 3.209 -1.093 -0.280", "H -1.506 0.064 -2.810", "H 0.693 -2.651 1.044", "H 1.357 -0.370 -2.733", "H -2.101 0.803 -0.768", "H -2.438 2.082 0.080", "H 3.092 -0.138 -0.024", "H -0.126 2.703 1.690", "H 2.210 -1.118 -1.634", "H -2.143 2.478 2.485", "H -2.371 -1.973 0.531", "H -0.109 1.336 -1.616", "H 4.158 -1.288 -0.292", "H 1.888 -2.094 0.176"], "saddle 6": ["O 1.588 -0.353 -2.024", "Ti 0.343 -1.444 -1.147", "O 1.030 -3.082 -1.528", "O -0.856 0.345 -1.305", "O 0.949 -1.205 0.546", "Ti 1.817 1.604 1.451", "O 2.526 1.291 -0.147", "F 2.532 3.130 2.087", "F 2.878 0.515 2.465", "O -1.788 1.345 0.956", "P -1.241 0.629 2.178", "O -1.353 -0.872 2.179", "O -1.998 1.129 3.498", "O 0.256 1.070 2.373", "O -1.471 -2.077 -0.158", "O 0.351 2.859 0.440", "O -0.909 -1.796 -2.900", "H 2.301 -0.781 -2.525", "H 0.970 -3.556 -2.374", "H -0.370 1.091 -1.691", "H 2.197 0.708 -0.892", "H 0.387 -1.291 1.342", "H -1.199 -2.702 -3.096", "H -2.031 2.096 3.597", "H -1.583 -1.648 0.743", "H -2.308 -1.962 -0.636", "H 0.511 3.025 -0.502", "H -1.693 -1.229 -2.984", "H -1.274 0.692 -0.461", "H -0.562 2.470 0.517"], "saddle 7": ["O 0.460 -1.322 -2.140", "Ti -1.031 -1.653 -0.550", "O -0.703 -3.230 -0.270", "O -1.472 0.626 -1.324", "O 0.429 -0.736 0.714", "Ti 0.026 1.037 2.122", "O -1.659 1.086 1.522", "F -0.006 2.425 3.281", "F -0.219 -0.324 3.334", "O 3.004 2.722 -0.554", "P 1.809 1.843 -0.553", "O 2.067 0.324 -0.700", "O 0.854 2.154 -1.819", "O 0.907 2.009 0.709", "O -2.450 -1.232 0.627", "O 2.125 0.577 2.744", "O -2.325 -1.987 -2.205", "H 0.918 -2.129 -2.425", "H 1.166 -0.683 -1.880", "H -0.703 1.103 -1.696", "H -2.116 0.213 1.302", "H 0.841 -1.429 1.258", "H -2.511 -1.208 -2.756", "H 0.692 3.100 -1.977", "H 1.298 -0.284 0.043", "H -2.792 -1.905 1.235", "H 2.298 -0.313 3.089", "H -2.118 -2.717 -2.812", "H -1.676 1.122 -0.510", "H 2.889 0.807 2.192"], "intermediate 5": ["O -0.327 0.287 -1.936", "Ti -2.158 0.008 -0.889", "O -3.282 0.189 -2.070", "O -1.807 2.042 -0.442", "O -0.457 -0.172 1.097", "Ti 1.396 1.027 1.424", "O 1.430 0.424 3.112", "F 0.099 2.359 1.465", "F 2.835 2.106 1.574", "O 1.751 -1.444 -1.865", "P 1.835 -1.715 -0.395", "O 0.622 -2.384 0.230", "O 3.148 -2.597 -0.153", "O 2.103 -0.373 0.412", "O -3.171 -0.336 0.648", "O 1.395 2.058 -0.909", "O -1.594 -2.002 -1.179", "H 0.224 1.049 -1.622", "H 0.339 -0.445 -2.033", "H -2.584 2.611 -0.320", "H 1.100 -0.445 3.400", "H -1.099 -0.140 1.824", "H -2.276 -2.676 -1.026", "H 3.284 -2.867 0.772", "H -0.178 -1.125 0.981", "H -4.136 -0.360 0.563", "H 2.250 1.957 -1.357", "H -0.771 -2.288 -0.682", "H -1.177 2.243 0.288", "H 1.208 3.011 -0.910"], "saddle 8": ["O 1.766 0.403 -2.091", "Ti 0.851 -1.191 -1.718", "O 0.339 -1.685 -3.373", "O -0.879 0.038 -1.452", "O 1.253 -0.535 0.413", "Ti 0.649 2.094 1.312", "O 1.538 2.249 -0.218", "F 0.434 3.768 1.938", "F 2.028 1.697 2.438", "O -2.463 0.165 0.727", "P -1.590 -0.244 1.889", "O -0.853 -1.559 1.735", "O -2.534 -0.281 3.179", "O -0.537 0.889 2.169", "O -0.563 -2.491 -0.718", "O -1.194 2.498 0.130", "O 2.182 -2.401 -1.475", "H 1.691 0.785 -2.981", "H -0.370 -1.285 -3.904", "H -0.673 0.988 -1.446", "H 2.174 -0.678 0.681", "H 0.687 -1.026 1.062", "H 2.623 -2.644 -0.646", "H -2.110 -0.642 3.977", "H -0.280 -3.419 -0.696", "H -0.778 -2.236 0.228", "H -1.916 1.858 0.346", "H 1.632 1.570 -0.954", "H -1.535 -0.073 -0.710", "H -1.573 3.390 0.155"], "saddle 9": ["O -1.242 -0.023 -2.101", "Ti -0.244 -1.572 -1.202", "O -0.813 -2.796 -2.125", "O -1.663 -1.528 0.291", "O 0.763 -0.026 0.045", "Ti 1.277 1.846 -0.017", "O 2.815 1.767 0.904", "F 1.225 3.627 -0.501", "F 1.683 1.467 -1.822", "O -1.443 2.060 -0.685", "P -1.530 1.969 0.828", "O -2.172 0.732 1.404", "O -2.348 3.268 1.295", "O -0.061 2.158 1.356", "O 1.403 -1.076 -2.388", "O 0.975 -1.566 2.377", "O 0.925 -2.813 0.022", "H -1.371 0.831 -1.542", "H 1.767 -1.527 2.936", "H -2.502 -1.988 0.136", "H 3.385 2.539 1.065", "H 0.749 -0.343 0.973", "H 0.718 -3.761 0.026", "H -2.610 3.262 2.231", "H 1.370 -1.285 -3.336", "H 1.633 -0.116 -2.297", "H 0.237 -1.740 2.982", "H -1.873 -0.632 0.743", "H 1.018 -2.516 0.968", "H -2.072 -0.216 -2.563"]}, "run_times": ["search by a learned potential (OrbMol-v2) plus a model of solvation (30 atoms): 722 s on 32 vCPUs (Intel Xeon).", "convergence of saddles, with the descents to their ends, by B3LYP-D4 in C-PCM water, in PySCF, 19 runs (30 atoms): 871 to 7,732 s each on 16 vCPUs (AMD EPYC, Intel Xeon).", "relaxation of the lowest candidates by B3LYP-D4 in C-PCM water, in PySCF, 15 runs (30 atoms): 133 to 1,758 s each on 16 vCPUs (AMD EPYC, Intel Xeon).", "search by a learned potential (OrbMol-v2) plus a model of solvation, 6 runs (12 to 30 atoms): 116 to 2,420 s each on 16 vCPUs (AMD EPYC, Intel Xeon).", "vibrations by B3LYP-D4 in C-PCM water, in PySCF, 20 runs (30 atoms): 1,536 to 3,301 s each on 32 vCPUs (AMD EPYC, Intel Xeon).", "def2-TZVPD single points in PySCF, in four functionals in SMD water, and in ωB97M-V also in C-PCM and a vacuum, 30 runs (30 atoms): 1,026 to 2,469 s each on 8 vCPUs (AMD EPYC, Intel Xeon).", "relaxation of the lowest candidates by B3LYP-D4 in C-PCM water, in PySCF, 2 runs (12 to 13 atoms): 327 to 466 s each on 8 vCPUs (AMD EPYC, Intel Xeon).", "vibrations by B3LYP-D4 in C-PCM water, in PySCF, 4 runs (12 to 17 atoms): 145 to 248 s each on 16 vCPUs (AMD EPYC).", "relaxation of the lowest candidates by B3LYP-D4 in C-PCM water, in PySCF, 4 runs (8 to 17 atoms): 66 to 276 s each on 4 vCPUs (AMD EPYC, Intel Xeon).", "def2-TZVPD single points in PySCF, in four functionals in SMD water, and in ωB97M-V also in C-PCM and a vacuum, 6 runs (8 to 17 atoms): 177 to 519 s each on 4 vCPUs (AMD EPYC, Intel Xeon).", "search by a learned potential (OrbMol-v2) plus a model of solvation, 2 runs (8 to 9 atoms): 161 to 205 s each on 4 vCPUs (AMD EPYC, Intel Xeon).", "vibrations by B3LYP-D4 in C-PCM water, in PySCF, 2 runs (8 to 9 atoms): 79 to 149 s each on 4 vCPUs (AMD EPYC)."]}